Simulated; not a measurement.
{"formula": "YRu4P12", "space_group": "Im-3", "property": "core-level shift in X-ray photoemission", "of": {"line": "P 2p", "reference": "CoP, in space group 62"}, "method": {"name": "r²SCAN without spin–orbit coupling, with a core electron lifted to the Fermi level on one atom in a supercell of 34 atoms, and the valence electrons relaxed (ΔSCF). Our own script subtracts the reference crystal's result", "program": "VASP 6.6.1", "known_error": "In our tests on 43 lines of metals it missed the measured shifts by 0.3 eV on average, and Pd's and Pt's in intermetallics were about 0.6 too high."}, "notes": ["A positive shift is a higher binding energy than the reference's. The initial-state part is from the level's depth in the ground state, and the screening part is positive where the hole is screened less well than in the reference. Satellites, vibrations and surfaces are left out.", "The level's depth is from the crystal's own cell, and the screening part from two runs of the supercell with the same settings, with the hole and without. There the hole's atom is a species of its own, and the others may have softer PAW files.", "The reference was calculated at its measured structure."], "values": {"binding_energy_from_the_fermi_level_eV": 128.39, "binding_energy_shift_eV": -1.11, "initial_state_part_eV": -1.2, "screening_part_eV": 0.08, "counted_from": "the Fermi level", "reference_counted_from": "the Fermi level"}, "structure": {"cell": {"a": 8.051}, "sites": [["Y", "2a", 0, 0, 0], ["Ru", "8c", 0.25, 0.25, 0.25], ["P", "24g", 0, 0.1426, 0.357]], "relaxed_in": "r²SCAN", "starting_structure": "a calculated one from the Materials Cloud three-dimensional crystals database, as copied in the data set Massive Atomic Diversity"}, "ground_state": {"method": "r²SCAN", "program": "our DFT code", "energy_above_hull_meV_per_atom": 50, "magnetic_order": "none"}, "run_times": {"this_property": ["VASP, r²SCAN ground state with its core levels, 2 runs: 2.0 min (8 atoms, 924 k-points) and 2.2 min (17 atoms, 7×7×7 k-mesh) on 16 vCPUs (AMD EPYC).", "VASP, r²SCAN ΔSCF core-level binding energy from a ground state and a core-hole run, 2 runs: 4.6 min (34 atoms, 54 k-points) and 20 min (64 atoms, 3×3×3 k-mesh) on 16 vCPUs.", "Together these used 7.7 vCPU-hours.", "Its runs, timed or not, include those on its reference."]}}